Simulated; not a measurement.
{"formula": "ScZr2AuN", "space_group": "P4/mmm", "property": "relaxed structure and formation energy", "method": {"name": "r²SCAN", "program": "our DFT code", "known_error": "On compounds other than oxides and halides in our tests, it missed measured formation enthalpies by 0.06 eV per atom and volumes by 1.6% on average. Its competing phases and elements may have used any of our builds. Put on one zero, their energies agreed within 0.13 meV per atom in nine of ten, but about one magnetic run in fifty ended in another state."}, "notes": ["A learned potential took the relaxation's first steps, and DFT finished it. No distortion of lower symmetry was looked for, except any that an order of spins or orbitals brings, so the crystal may be unstable against one.", "The values with spin–orbit coupling rest on a further run, with no atom moved. All the others leave it out. In our tests on six compounds, our DFT code and VASP differed by 0.01 eV per atom on average in the coupling's effect on the formation energy.", "The hull is built from a list of measured and predicted phases of these elements, in the same method. Most of those were relaxed by a learned potential and then loosely by DFT, which in a few left the potential's cell as it was.", "In our tests the cohesive energies of 22 transition metals missed by 0.4 eV per atom on average, and a compound carries its elements' errors in proportion.", "The states at the Fermi level are averaged over about 0.1 eV.", "The formation energy is relative to hcp Sc (ferromagnetic in r²SCAN, unlike the real metal; the moments lower that metal by about 40 meV per Sc atom), ω-Zr (lower in r²SCAN than its usual form), fcc Au and N₂ molecules.", "Our list of phases has no other structure of this formula, so none was compared."], "values": {"formation_energy_eV_per_atom": -1.169, "energy_above_hull_meV_per_atom": 42, "cohesive_energy_eV_per_atom": 5.89, "band_gap_eV": 0.0, "states_at_fermi_level_per_eV_per_atom": 0.31, "unenhanced_sommerfeld_coefficient_mJ_per_K2_per_mol_of_atoms": 0.74, "density_g_per_cm3": 8.44, "volume_Å3_per_atom": 17.25, "magnetic_order": "none", "formation_energy_with_spin_orbit_eV_per_atom": -1.189, "band_gap_with_spin_orbit_eV": 0.0, "states_at_fermi_level_with_spin_orbit_per_eV_per_atom": 0.32, "dimensions_of_bonding": 3, "is_polar": false, "nearest_neighbours_Å": {"Sc–N": 2.19, "Zr–N": 2.22, "Zr–Au": 3.12}, "neighbours": {"Sc": "2 N at 2.19 Å (180° apart), 8 Zr at 3.12 Å and 4 Au at 3.14 Å", "Zr": "2 N at 2.22 Å (180° apart), 4 Sc at 3.12 Å, 4 Au at 3.12 Å and 4 Zr at 3.14 Å", "Au": "8 Zr at 3.12 Å and 4 Sc at 3.14 Å [cuboctahedron]", "N": "2 Sc at 2.19 Å and 4 Zr at 2.22 Å [NSc₂Zr₄ octahedron]"}, "lowest_mixture_of_other_formulas": [{"formula": "Zr3AuN", "space_group": "Cmcm", "share_of_atoms": 0.667, "formation_energy_eV_per_atom": -1.151, "structure_is_from": "Alexandria"}, {"formula": "Sc3AuN", "space_group": "Imma", "share_of_atoms": 0.333, "formation_energy_eV_per_atom": -1.332, "structure_is_from": "OQMD"}], "energy_above_that_mixture_meV_per_atom": 42}, "structure": {"cell": {"a": 4.438, "c": 4.38}, "sites": [["Sc", "1a", 0, 0, 0], ["Zr", "2e", 0, 0.5, 0.5], ["Au", "1c", 0.5, 0.5, 0], ["N", "1b", 0, 0, 0.5]], "relaxed_in": "r²SCAN", "before_relaxation": {"source": "a calculated one from the Alexandria database", "space_group": "P4/mmm", "cell": {"a": 4.471, "c": 4.398}, "sites": [["Sc", "1a", 0, 0, 0], ["Zr", "2e", 0, 0.5, 0.5], ["Au", "1c", 0.5, 0.5, 0], ["N", "1b", 0, 0, 0.5]]}}, "notes_on_the_results": {"notes": ["No lower state came from starting with parallel spins."]}, "run_times": {"relaxation_and_ground_state": ["The learned potential PET-MAD, first guess at the structure, which DFT may not use (5 atoms): 10 s on 4 vCPUs (Intel Xeon).", "Our DFT code, r²SCAN single point, 5 runs (5 atoms): from 5 s (360 k-points, light settings) to 9 s (1,008 k-points) on 4 vCPUs, summing to 37 s.", "Our DFT code, r²SCAN relaxation (5 atoms, 432 k-points, 5 steps): 11 s on 4 vCPUs (Intel Xeon).", "Our DFT code, r²SCAN single point with band energies (5 atoms, 490 k-points, bands at 249 k-points): 24 s on 4 vCPUs (Intel Xeon).", "Our DFT code, r²SCAN single point with density of states (5 atoms, 250 k-points, 2,000-point k-mesh for the density of states): 12 s on 4 vCPUs (Intel Xeon).", "Our DFT code, r²SCAN+SOC single point with density of states (5 atoms, 250 k-points, 2,000-point k-mesh for the density of states): 15 s on 16 vCPUs (Intel Xeon).", "Together these used 10 vCPU-minutes."]}}